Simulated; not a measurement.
{"formula": "K6OBr4", "space_group": "R-3c", "property": "effective masses", "method": {"name": "r²SCAN+rVV10 without spin–orbit coupling or phonons, as the bare bands' conductivity masses, averaged over each edge's carriers at 300 K", "program": "The DFT code and BoltzTraP2 26.3.1", "known_error": "We have no test on bands as narrow as its holes', whose masses depend strongly on the functional, and whose real carriers often hop as small polarons, while in our tests the electrons' masses of 12 semiconductors were 8% off HSE06's."}, "notes": ["A carrier's mass is the harmonic mean over directions.", "The distance to the next band is the least at one k-point, among the states within 0.1 eV of the edge.", "A density-of-states mass gives the effective density of states at 300 K, and can lie under the conductivity mass where a band isn't parabolic.", "Values are capped at 50 mₑ. A heavier mass is only rough, and the interpolation's noise can make it far too light.", "The remaining notes are on the crystal's structure and ground state.", "The gap in r²SCAN+rVV10 is typically 20 to 30% too narrow, by our tests."], "values": {"electron_mass_mₑ": 0.41, "electron_masses_by_direction_mₑ": {"in the ab plane": 0.41, "along c": 0.42}, "electron_density_of_states_mass_mₑ": 0.41, "effective_density_of_conduction_states_at_300_K_per_cm3": 6.5e+18, "conduction_bottom_at": "Γ", "distance_to_the_next_conduction_band_eV": 1.49, "hole_mass_mₑ": 18, "hole_masses_by_direction_mₑ": {"in the ab plane": "over 50", "along c": 6.4}, "hole_density_of_states_mass_mₑ": 15, "effective_density_of_valence_states_at_300_K_per_cm3": 1.5e+21, "valence_top_at": "Γ", "distance_to_the_next_valence_band_eV": 0.0}, "structure": {"cell": {"a": 12.333, "c": 15.698}, "sites": [["K", "36f", 0.0236, 0.1795, 0.4045], ["O", "6b", 0, 0, 0], ["Br", "6a", 0, 0, 0.25], ["Br", "18e", 0.3674, 0, 0.25]], "relaxed_in": "r²SCAN+rVV10", "starting_structure": "a calculated one from the Alexandria database"}, "ground_state": {"method": "r²SCAN+rVV10", "program": "dft", "energy_above_hull_meV_per_atom": 0, "magnetic_order": "none"}, "notes_on_the_results": {"notes": ["Holes, whose edge lies at Γ: 140 mₑ in the ab plane and 6.39 along c, with a harmonic mean of 17.6. Their density-of-states mass, with all bands and valleys, is 15.4 mₑ. At the edge's own wavevector, the next band lies 0.06 eV lower. Among the states within 0.1 eV of the edge, that vertical distance falls to zero.", "The interpolation failed our checks on a uniform k-mesh of 108 points, so these masses are from one of 256, with any finer points near the band edges."]}, "run_times": {"this_property": ["r²SCAN+rVV10 single point with band energies, 11 runs (22 atoms, 3×3×3 k-mesh): from 9 s (bands at 16 k-points) to 58 s (bands at 320 k-points) on 16 vCPUs, summing to 6.0 min.", "BoltzTraP2, band interpolation and Boltzmann transport, 2 runs (22 atoms, 7 bands): 5 s (141 irreducible k-points) and 17 s (576 irreducible k-points) on 4 vCPUs (Intel Xeon).", "Together these used 97 vCPU-minutes."]}}